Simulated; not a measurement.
{"formula": "Nb9O21(PO4)", "space_group": "I-4", "property": "Seebeck coefficient against doping and temperature", "of": {"carriers": "holes"}, "method": {"name": "Boltzmann equation at a constant relaxation time, on r²SCAN's bands with spin–orbit coupling", "program": "The DFT code and BoltzTraP2 26.3.1", "known_error": "In our only tests with gaps over 1 eV in r²SCAN, on three oxides and TiCoSb, whose gaps reach 2.2 eV, it fell short of all 14 measured coefficients, typically by a third. Our checks add no k-points between the lines that a note describes, so a value can occasionally be off by several times what they show, above all where many bands cross near an edge, as in a supercell."}, "notes": ["Each mass is that of one parabolic band with as many holes and the same conductivity or Seebeck coefficient.", "The values without an axis are for grains of all orientations side by side.", "While one sign of carrier conducts, the coefficient depends on how the relaxation time changes with energy, and not on its length. The second set of values has scattering in proportion to the density of states, which in doped crystals missed measurements by more, nearly always falling short, and sometimes had the wrong sign.", "The highest power factor is sought among the dopings of 10¹⁷ to 10²¹ per cm³ that give the coefficient the carriers' own sign, and leave the Fermi level within 0.5 eV of the gap.", "Doping only moves the Fermi level in the static crystal's bands, which is crude at 10²¹ per cm³. Phonon drag and polarons are left out, and whether the crystal can be so doped or so heated isn't calculated.", "The remaining notes are on the crystal's structure and ground state.", "The gap in r²SCAN is typically 20 to 30% too narrow, by our tests."], "values": {"net_doping_per_cm3": [1e+18, 1e+19, 1e+20, 1e+21], "seebeck_coefficient_microvolt_per_K": {"300 K": [650, 452, 257, 83], "600 K": [722, 524, 326, 135], "900 K": [768, 570, 372, 180]}, "seebeck_coefficient_with_scattering_by_density_of_states_microvolt_per_K": {"300 K": [608, 411, 218, 65], "600 K": [692, 493, 296, 110], "900 K": [737, 538, 340, 148]}, "seebeck_coefficient_by_axis_microvolt_per_K": {"a": {"300 K": [622, 424, 228, 57], "600 K": [699, 501, 304, 119], "900 K": [754, 556, 359, 172]}, "c": {"300 K": [675, 477, 281, 95], "600 K": [736, 538, 340, 143], "900 K": [776, 577, 379, 184]}}, "conductivity_over_relaxation_time_1e18_per_ohm_m_s": {"300 K": [0.0078, 0.077, 0.75, 5.7], "600 K": [0.0054, 0.054, 0.53, 4.4], "900 K": [0.0041, 0.041, 0.4, 3.5]}, "conductivity_over_relaxation_time_by_axis_1e18_per_ohm_m_s": {"a": {"300 K": [0.0054, 0.054, 0.5, 2.8], "600 K": [0.003, 0.03, 0.29, 2.1], "900 K": [0.0021, 0.021, 0.2, 1.7]}, "c": {"300 K": [0.012, 0.12, 1.2, 11], "600 K": [0.01, 0.1, 1.0, 8.9], "900 K": [0.0081, 0.081, 0.8, 7.1]}}, "fermi_level_below_the_valence_band_top_eV": {"300 K": [-0.14, -0.08, -0.02, 0.08], "600 K": [-0.33, -0.21, -0.09, 0.05], "900 K": [-0.55, -0.37, -0.19, 0.01]}, "conductivity_mass_in_electron_masses": {"300 K": [3.6, 3.6, 3.8, 5.0], "600 K": [5.2, 5.2, 5.3, 6.4], "900 K": [6.9, 6.9, 7.0, 8.0]}, "seebeck_mass_in_electron_masses": {"300 K": [3.4, 3.4, 3.3, 2.9], "600 K": [2.9, 2.9, 2.9, 2.6], "900 K": [2.8, 2.8, 2.8, 2.7]}, "highest_power_factor_over_relaxation_time_1e10_W_per_m_K2_s": {"300 K": 5.9, "600 K": 8.9, "900 K": 11}, "doping_at_that_power_factor_per_cm3": {"300 K": 3e+20, "600 K": 5e+20, "900 K": 1e+21}, "seebeck_coefficient_at_that_power_factor_microvolt_per_K": {"300 K": 171, "600 K": 185, "900 K": 183}, "gap_of_these_bands_eV": 2.7}, "structure": {"cell": {"a": 15.671, "c": 3.823}, "sites": [["Nb", "2a", 0, 0, 0], ["Nb", "8g", 0.1093, 0.2181, -0.0068], ["Nb", "8g", 0.1131, 0.6709, -0.0036], ["P", "2c", 0, 0.5, 0.25], ["O", "2b", 0, 0, 0.5], ["O", "8g", 0.0106, 0.7198, -0.0097], ["O", "8g", 0.0508, 0.4352, 0.469], ["O", "8g", 0.053, 0.116, -0.0023], ["O", "8g", 0.1128, 0.252, 0.4912], ["O", "8g", 0.1554, 0.3553, -0.0095], ["O", "8g", 0.1753, 0.7799, 0.0175]], "relaxed_in": "r²SCAN", "starting_structure": "a measured one from the Crystallography Open Database"}, "ground_state": {"method": "r²SCAN", "program": "dft", "energy_above_hull_meV_per_atom": 0, "magnetic_order": "none"}, "notes_on_the_results": {"notes": ["The bands have a gap of 2.70 eV, against a gap of 2.70 eV without spin–orbit coupling.", "Within 0.3 eV of their top, the valence bands have maxima at the zone-boundary point k = (0.5, 0.5, 0.5) (2 valleys), at the zone-boundary point k = (0.5, 0, 0.5) (one valley, 0.07 eV lower) and at a point near k = (0.01, 0, 0.41) (2 valleys, 0.19 eV lower). Here k is in the reciprocal axes of the conventional cell. Valleys with a barrier of under 15 meV between them count as one. Where two bands cross, the interpolation can make the crossing look like a valley.", "The sums count the calculated bands' states within 1.2 eV of the band edges, with BoltzTraP2's limit on the Fermi function's argument (fd._FD_XMAX) set to 60. For the second set, our script finds the mean squared velocity at each energy in bins of 0.005 meV, on up to eight randomly shifted k-meshes.", "BoltzTraP2 interpolated the bands from 451 k-points that symmetry leaves distinct, and misses further points near the edges by about 1 meV. The crystal's lattice planes lie up to 11.1 Å apart, so each k-point near a band edge was put on a line of 16 across the zone, at right angles to those planes. As a check, the sums were repeated with lines of half as many, with other random shifts. That changes the given tables of Seebeck coefficients and conductivities by 2% or less, with a coefficient's size taken as at least 86 μV/K and at most 500."]}, "run_times": {"this_property": ["r²SCAN+SOC single point with band energies, 3 runs (35 atoms, 24 k-points): from 31 s (bands at 6 k-points) to 2.8 min (bands at 98 k-points) on 16 vCPUs (AMD EPYC), summing to 4.0 min.", "r²SCAN+SOC single point with band energies, 3 runs (35 atoms, 24 k-points): from 7.3 min (bands at 126 k-points) to 12 min (bands at 125 k-points) on 16 vCPUs (Intel Xeon), summing to 29 min.", "BoltzTraP2, band interpolation and Boltzmann transport, 2 runs (35 atoms, 46 bands): 41 s (183 irreducible k-points) and 49 s (451 irreducible k-points) on 4 vCPUs (AMD EPYC).", "BoltzTraP2, band interpolation and search for valleys (35 atoms, 46 bands, 81 irreducible k-points): 5 s on 4 vCPUs (Intel Xeon).", "Together these used 8.9 vCPU-hours."]}}